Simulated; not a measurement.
{"formula": "AgPbOBr", "space_group": "P4/nmm", "property": "infrared spectrum", "method": {"name": "r²SCAN+rVV10, from the harmonic vibrations at Γ and the Born charges, with the response to a field in r²SCAN", "program": "dft", "known_error": "In our tests of r²SCAN on 200 measured infrared and Raman lines of 41 crystals, half of the frequencies were within 1.6% and nine in ten within 7%, soft ones worst, but no intensity was compared with a measurement."}, "notes": ["By symmetry, the optical modes are 3A1g + B1g + 4Eg, seen in Raman spectra alone; and 3A2u + 3Eu, seen in infrared spectra alone.", "Only a few kinds of bond are examined in naming a mode's motion, so it may also stretch others.", "The lines are at their harmonic, transverse frequencies, and a negative one is imaginary. Stability away from Γ wasn't calculated. Intensities are areas, averaged over directions and for a mole of the formula as it's written. A relative one has the largest as 100, and is null where symmetry forbids the line. Brackets give the direction of the field that is absorbed. Only the main shares of the kinetic energy are given.", "The values leave out spin–orbit coupling.", "The remaining notes are on the crystal's structure and ground state.", "r²SCAN+rVV10 puts Cu's and Ag's filled d levels too high, so such a compound's gap is typically 0.8 to 1.5 eV too narrow, and can close."], "values": {"infrared_active_lines": 6, "strongest_line_cm-1": null, "as_calculated_for_the_unstable_structure": {"strongest_line_cm-1": 268, "its_intensity_km_per_mol": 1114, "total_intensity_km_per_mol": 1363, "highest_polar_longitudinal_frequency_cm-1": 506, "lines": [{"frequency_cm-1": -22, "symmetry": "Eg", "relative_intensity": null, "raman_active": true, "kinetic_energy": "Ag 63%, Br 37%"}, {"frequency_cm-1": -12, "symmetry": "Eu (⊥ c)", "relative_intensity": 0, "raman_active": false, "kinetic_energy": "Pb 42%, Ag 30%, Br 24%"}, {"frequency_cm-1": 28, "symmetry": "A2u (∥ c)", "relative_intensity": 0, "raman_active": false, "kinetic_energy": "Pb 42%, Ag 35%, Br 20%"}, {"frequency_cm-1": 31, "symmetry": "A1g", "relative_intensity": null, "raman_active": true, "kinetic_energy": "Ag 83%, Br 17%"}, {"frequency_cm-1": 82, "symmetry": "Eg", "relative_intensity": null, "raman_active": true, "kinetic_energy": "Pb 99%"}, {"frequency_cm-1": 90, "symmetry": "Eu (⊥ c)", "relative_intensity": 9, "raman_active": false, "kinetic_energy": "Br 56%, Ag 43%"}, {"frequency_cm-1": 107, "symmetry": "Eg", "relative_intensity": null, "raman_active": true, "kinetic_energy": "Br 63%, Ag 37%"}, {"frequency_cm-1": 118, "symmetry": "A2u (∥ c)", "relative_intensity": 2, "raman_active": false, "kinetic_energy": "Br 61%, Ag 39%"}, {"frequency_cm-1": 123, "symmetry": "A1g", "relative_intensity": null, "raman_active": true, "kinetic_energy": "Br 83%, Ag 17%"}, {"frequency_cm-1": 155, "symmetry": "A1g", "relative_intensity": null, "raman_active": true, "kinetic_energy": "Pb 100%"}, {"frequency_cm-1": 268, "symmetry": "Eu (⊥ c)", "relative_intensity": 100, "raman_active": false, "kinetic_energy": "O 93%", "motion": "stretches Pb–O"}, {"frequency_cm-1": 355, "symmetry": "B1g", "relative_intensity": null, "raman_active": true, "kinetic_energy": "O 100%", "motion": "stretches Pb–O"}, {"frequency_cm-1": 437, "symmetry": "Eg", "relative_intensity": null, "raman_active": true, "kinetic_energy": "O 99%", "motion": "stretches Pb–O"}, {"frequency_cm-1": 491, "symmetry": "A2u (∥ c)", "relative_intensity": 12, "raman_active": false, "kinetic_energy": "O 93%", "motion": "stretches Pb–O"}]}}, "structure": {"origin_choice": 2, "cell": {"a": 3.914, "c": 13.8}, "sites": [["Ag", "2c", 0.25, 0.25, 0.4228], ["Pb", "2c", 0.25, 0.25, 0.9118], ["O", "2a", 0.75, 0.25, 0], ["Br", "2c", 0.25, 0.25, 0.6247]], "relaxed_in": "r²SCAN+rVV10", "starting_structure": "a calculated one from the Materials Project"}, "ground_state": {"method": "r²SCAN+rVV10", "program": "dft", "energy_above_hull_meV_per_atom": 86, "magnetic_order": "none"}, "notes_on_the_results": {"notes": ["No line or strength counts as a value, since the structure is unstable.", "The Born charges, as means over directions and each element's atoms, are 1.29 for Ag, 2.42 for Pb, −2.42 for O and −1.29 for Br. A line's dipole needn't follow from the mean Born charges, since their principal values run from 0.83 to 1.52 for Ag, from 1.45 to 2.91 for Pb, from −2.91 to −1.45 for O and from −1.51 to −0.84 for Br.", "An imaginary frequency means that in r²SCAN+rVV10 the crystal would distort along that vibration. Moving the atoms along the vibration at 22i cm⁻¹ would lower the space group to C2/m or P2_1/m, or further, depending on how its components are combined."]}, "run_times": {"this_property": ["r²SCAN+rVV10 finite-difference Γ-point phonons with their ground state, 2 runs (8 atoms): 42 s (196 k-points) and 3.9 min (726 k-points) on 16 vCPUs (Intel Xeon).", "r²SCAN DFPT permittivity and Born charges with their ground state (8 atoms, 196 k-points, 676-point k-mesh for the density and further k-points of its own for the field's response): 45 s on 16 vCPUs (AMD EPYC).", "Together these used 85 vCPU-minutes."]}}